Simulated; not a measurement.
{"series": "The ions of Ru(CO)3X2, in the gas", "what_changes": "the ligand X", "about": "These values are gathered from the members' own records, and the series may have further members that aren't given here. A pair of members is compared in the methods that have both. The methods disagree on it if two put it in opposite orders, each by more than any stated margin, and it's otherwise too close to tell if one is within that margin. Signs are counted likewise. A percentage is null where the mean size is within the margin. Agreement between methods doesn't show that they're right.", "quantities": [{"quantity": "the vertical ionisation energy, in eV", "methods_and_checks": ["Single points in PySCF, in a triple-zeta basis with diffuse functions (quadruple zeta for CCSD(T)), on ωB97X-D3(BJ) structures, with a shared spin–orbit shift and, unless the value is vertical, zero-point energy. A member may never have been made. The check that follows covers only the members that are marked as within it. On 24 measured vertical ionisation energies of transition metals' compounds (d⁰ and d¹⁰ halides and oxides, metallocenes and two carbonyls), ωB97M-V is off by a mean of 0.22 eV (2.3%), which passes the limit of 5% that was set beforehand, as do its trends."], "members": [{"member": "RuH2(CO)3 (X = H)", "ωB97M-V": 9.24, "PBE0-D3(BJ)": 9.38, "r²SCAN-D4": 9.5, "B2GP-PLYP-D3(BJ)": 9.51, "CCSD(T)": 9.35}, {"member": "RuCl2(CO)3 (X = Cl)", "ωB97M-V": 9.77, "PBE0-D3(BJ)": 9.6, "r²SCAN-D4": 9.47, "B2GP-PLYP-D3(BJ)": 9.66}, {"member": "RuBr2(CO)3 (X = Br)", "ωB97M-V": 9.27, "PBE0-D3(BJ)": 9.15, "r²SCAN-D4": 9.04, "B2GP-PLYP-D3(BJ)": 9.34}, {"member": "RuI2(CO)3 (X = I)", "note": "The spin–orbit shift, which is only rough for a transition metal's ions, is 0.30 eV for this value.", "ωB97M-V": 8.52, "PBE0-D3(BJ)": 8.3, "r²SCAN-D4": 8.2, "B2GP-PLYP-D3(BJ)": 8.23}], "agreement": {"margin": 0.05, "all methods": {"on_each_member's_sign": {"agree": 4, "disagree": 0}, "on_each_pair's_order": {"agree": 4, "disagree": 0, "too_close_to_tell": 2}}, "PBE0-D3(BJ) against ωB97M-V": {"on_each_member's_sign": {"agree": 4, "disagree": 0}, "on_each_pair's_order": {"agree": 5, "disagree": 0, "too_close_to_tell": 1}, "mean_difference": -0.0925, "mean_absolute_difference_as_percent_of_the_mean_size": 1.8, "mean_absolute_difference_in_changes_between_members_as_percent_of_their_mean_size": 29.9}, "r²SCAN-D4 against ωB97M-V": {"on_each_member's_sign": {"agree": 4, "disagree": 0}, "on_each_pair's_order": {"agree": 4, "disagree": 0, "too_close_to_tell": 2}, "mean_difference": -0.147, "mean_absolute_difference_as_percent_of_the_mean_size": 3.0, "mean_absolute_difference_in_changes_between_members_as_percent_of_their_mean_size": 47.9}, "B2GP-PLYP-D3(BJ) against ωB97M-V": {"on_each_member's_sign": {"agree": 4, "disagree": 0}, "on_each_pair's_order": {"agree": 5, "disagree": 0, "too_close_to_tell": 1}, "mean_difference": -0.015, "mean_absolute_difference_as_percent_of_the_mean_size": 2.0, "mean_absolute_difference_in_changes_between_members_as_percent_of_their_mean_size": 49.2}}}, {"quantity": "the adiabatic ionisation energy, in eV", "methods_and_checks": ["Single points in PySCF, in a triple-zeta basis with diffuse functions (quadruple zeta for CCSD(T)), on ωB97X-D3(BJ) structures, with a shared spin–orbit shift and, unless the value is vertical, zero-point energy. A member may never have been made. Each ion has the lowest form that any start reached. Other isomers weren't searched for, and may lie lower. The check that follows covers only the members that are marked as within it. On 23 measured adiabatic ionisation energies of transition metals' compounds (small oxides, carbonyls, Cp compounds and three monofluorides), ωB97M-V is off by a mean of 0.22 eV (2.9%), which passes the limit of 5% that was set beforehand, as do its trends."], "members": [{"member": "RuH2(CO)3 (X = H)", "note": "RuH2(CO)3⁺ has 1 new H–H contact at a bonding distance (0.80 Å). So this value isn't comparable with an intact ion's.", "ωB97M-V": 7.67, "PBE0-D3(BJ)": 7.83, "r²SCAN-D4": 8.07, "B2GP-PLYP-D3(BJ)": 7.98, "CCSD(T)": 7.88}, {"member": "RuCl2(CO)3 (X = Cl)", "ωB97M-V": 9.28, "PBE0-D3(BJ)": 9.31, "r²SCAN-D4": 9.34, "B2GP-PLYP-D3(BJ)": 9.44}, {"member": "RuBr2(CO)3 (X = Br)", "ωB97M-V": 8.83, "PBE0-D3(BJ)": 8.81, "r²SCAN-D4": 8.9, "B2GP-PLYP-D3(BJ)": 8.96}, {"member": "RuI2(CO)3 (X = I)", "note": "RuI2(CO)3⁺ has 1 new I–I contact at a bonding distance (3.06 Å). So this value isn't comparable with an intact ion's.", "ωB97M-V": 8.25, "PBE0-D3(BJ)": 8.14, "r²SCAN-D4": 8.16, "B2GP-PLYP-D3(BJ)": 8.21}], "agreement": {"margin": 0.05, "all methods": {"on_each_member's_sign": {"agree": 4, "disagree": 0}, "on_each_pair's_order": {"agree": 6, "disagree": 0}}, "PBE0-D3(BJ) against ωB97M-V": {"on_each_member's_sign": {"agree": 4, "disagree": 0}, "on_each_pair's_order": {"agree": 6, "disagree": 0}, "mean_difference": 0.015, "mean_absolute_difference_as_percent_of_the_mean_size": 0.9, "mean_absolute_difference_in_changes_between_members_as_percent_of_their_mean_size": 15.9}, "r²SCAN-D4 against ωB97M-V": {"on_each_member's_sign": {"agree": 4, "disagree": 0}, "on_each_pair's_order": {"agree": 6, "disagree": 0}, "mean_difference": 0.11, "mean_absolute_difference_as_percent_of_the_mean_size": 1.8, "mean_absolute_difference_in_changes_between_members_as_percent_of_their_mean_size": 27.4}, "B2GP-PLYP-D3(BJ) against ωB97M-V": {"on_each_member's_sign": {"agree": 4, "disagree": 0}, "on_each_pair's_order": {"agree": 6, "disagree": 0}, "mean_difference": 0.14, "mean_absolute_difference_as_percent_of_the_mean_size": 1.9, "mean_absolute_difference_in_changes_between_members_as_percent_of_their_mean_size": 20.0}}}, {"quantity": "the adiabatic electron affinity, in eV", "methods_and_checks": ["Single points in PySCF, in a triple-zeta basis with diffuse functions (quadruple zeta for CCSD(T)), on ωB97X-D3(BJ) structures, with a shared spin–orbit shift and, unless the value is vertical, zero-point energy. A member may never have been made. Each ion has the lowest form that any start reached. Other isomers weren't searched for, and may lie lower. The check that follows covers only the members that are marked as within it. On 36 measured adiabatic electron affinities of transition metals' compounds (mostly oxides and carbonyls, with only two halides), ωB97M-V is off by a mean of 0.20 eV (9.8%), which passes the limit of 12% that was set beforehand, as do its trends."], "members": [{"member": "RuH2(CO)3 (X = H)", "ωB97M-V": 1.54, "PBE0-D3(BJ)": 1.74, "r²SCAN-D4": 1.88, "B2GP-PLYP-D3(BJ)": 1.77, "CCSD(T)": 1.66}, {"member": "RuCl2(CO)3 (X = Cl)", "ωB97M-V": 2.76, "PBE0-D3(BJ)": 2.81, "r²SCAN-D4": 2.88, "B2GP-PLYP-D3(BJ)": 2.9}, {"member": "RuBr2(CO)3 (X = Br)", "ωB97M-V": 2.84, "PBE0-D3(BJ)": 2.87, "r²SCAN-D4": 2.93, "B2GP-PLYP-D3(BJ)": 2.93}, {"member": "RuI2(CO)3 (X = I)", "ωB97M-V": 2.89, "PBE0-D3(BJ)": 2.97, "r²SCAN-D4": 3.07, "B2GP-PLYP-D3(BJ)": 3.02}], "agreement": {"margin": 0.05, "all methods": {"on_each_member's_sign": {"agree": 4, "disagree": 0}, "on_each_pair's_order": {"agree": 4, "disagree": 0, "too_close_to_tell": 2}}, "PBE0-D3(BJ) against ωB97M-V": {"on_each_member's_sign": {"agree": 4, "disagree": 0}, "on_each_pair's_order": {"agree": 5, "disagree": 0, "too_close_to_tell": 1}, "mean_difference": 0.09, "mean_absolute_difference_as_percent_of_the_mean_size": 3.6, "mean_absolute_difference_in_changes_between_members_as_percent_of_their_mean_size": 13.1}, "r²SCAN-D4 against ωB97M-V": {"on_each_member's_sign": {"agree": 4, "disagree": 0}, "on_each_pair's_order": {"agree": 4, "disagree": 0, "too_close_to_tell": 2}, "mean_difference": 0.182, "mean_absolute_difference_as_percent_of_the_mean_size": 7.3, "mean_absolute_difference_in_changes_between_members_as_percent_of_their_mean_size": 19.6}, "B2GP-PLYP-D3(BJ) against ωB97M-V": {"on_each_member's_sign": {"agree": 4, "disagree": 0}, "on_each_pair's_order": {"agree": 4, "disagree": 0, "too_close_to_tell": 2}, "mean_difference": 0.148, "mean_absolute_difference_as_percent_of_the_mean_size": 5.9, "mean_absolute_difference_in_changes_between_members_as_percent_of_their_mean_size": 10.4}}}, {"quantity": "the peak of the total cross section for ionisation by electrons, in Å²", "methods_and_checks": ["The binary-encounter-Bethe (BEB) model, on PySCF's Hartree–Fock orbitals with its threshold moved to DFT's ionisation energy, or on G₀W₀'s levels from ωB97X-D3(BJ). Both have core potentials beyond Ne. On 1 measured peak cross section of a transition metal's compound, BEB on Hartree–Fock's levels is off by 0.30 Å² (2.0%), but that is too few to judge."], "members": [{"member": "RuH2(CO)3 (X = H)", "BEB on Hartree–Fock's levels": 13.4, "BEB on G₀W₀'s levels": 15.7}, {"member": "RuCl2(CO)3 (X = Cl)", "BEB on Hartree–Fock's levels": 17.8, "BEB on G₀W₀'s levels": 21.0}, {"member": "RuBr2(CO)3 (X = Br)", "BEB on Hartree–Fock's levels": 19.5, "BEB on G₀W₀'s levels": 22.8}, {"member": "RuI2(CO)3 (X = I)", "BEB on Hartree–Fock's levels": 21.4, "BEB on G₀W₀'s levels": 24.9}], "agreement": {"BEB on G₀W₀'s levels against BEB on Hartree–Fock's levels": {"on_each_member's_sign": {"agree": 4, "disagree": 0}, "on_each_pair's_order": {"agree": 6, "disagree": 0}, "mean_difference": 3.07, "mean_absolute_difference_as_percent_of_the_mean_size": 17.1, "mean_absolute_difference_in_changes_between_members_as_percent_of_their_mean_size": 14.4}}}, {"quantity": "the mean static electronic polarisability, in Å³", "methods_and_checks": ["ωB97M-V without its VV10 term, in PySCF, with all electrons in x2c-TZVPPall and diffuse functions. The polarisability is the electronic part alone, from the dipole in small static fields. The check that follows covers only the members that are marked as within it. On 16 measured polarisabilities (of hydrides, halides, three metallocenes and OsO4), ωB97M-V is off by a mean of 0.31 Å³ (3.6%), which passes the limit of 6% that was set beforehand, as do its trends."], "members": [{"member": "RuH2(CO)3 (X = H)", "ωB97M-V": 12.5}, {"member": "RuCl2(CO)3 (X = Cl)", "ωB97M-V": 16.4}, {"member": "RuBr2(CO)3 (X = Br)", "ωB97M-V": 18.9}, {"member": "RuI2(CO)3 (X = I)", "ωB97M-V": 23.7}]}]}